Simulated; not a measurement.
{"formula": "Sr2GeO4", "space_group": "Fddd", "property": "Bader charges", "method": {"name": "r²SCAN, with Bader's analysis of the density", "program": "our DFT code", "known_error": "In our tests on over 100 crystals, our DFT code's and VASP's mean charges of an element differed by 0.01 e in the median, and by about 0.3 e at most, in perchlorates, where our DFT code's match a calculation with all the electrons."}, "notes": ["A Bader charge is not an oxidation state: in a salt it's usually smaller, and in an alloy it also counts how the atoms share the space.", "Our own script averages the atoms' charges, and gives any maximum of the density on a bond between two like atoms of a non-metal or metalloid to those atoms.", "The remaining notes are on the crystal's structure and ground state.", "The gap in r²SCAN is typically 20 to 30% too narrow, by our tests."], "structure": {"origin_choice": 2, "cell": {"a": 6.574, "b": 10.463, "c": 13.05}, "sites": [["Sr", "16f", 0.125, 0.439, 0.125], ["Ge", "8a", 0.125, 0.125, 0.125], ["O", "32h", 0.0327, 0.2689, 0.4441]], "relaxed_in": "r²SCAN", "starting_structure": "a calculated one from the Alexandria database"}, "values": {"mean_charges_e": {"Sr": 1.63, "Ge": 2.38, "O": -1.41}, "mean_basin_volumes_Å3": {"Sr": 17.7, "Ge": 8.3, "O": 17.1}}, "ground_state": {"method": "r²SCAN", "program": "our DFT code", "energy_above_hull_meV_per_atom": 22, "magnetic_order": "none"}, "notes_on_the_results": {"notes": ["The remaining notes are on the crystal's structure and ground state.", "The crystal lies 22 meV per atom above another structure of this formula, one from the Materials Project in space group Pna2_1."]}, "run_times": {"this_property": ["Our DFT code, r²SCAN single point with Bader charges (14 atoms, 192 k-points): 17 s on 4 vCPUs (AMD EPYC)."]}}